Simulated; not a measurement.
{"formula": "AcCuMgSe3", "space_group": "P2_1/m", "property": "Bader charges", "method": {"name": "r²SCAN, with Bader's analysis of the density", "program": "our DFT code", "known_error": "In our tests on over 100 crystals, our DFT code's and VASP's mean charges of an element differed by 0.01 e in the median, and by about 0.3 e at most, in perchlorates, where our DFT code's match a calculation with all the electrons."}, "notes": ["Sites are numbered by element in the order of the structure's list, and are given only where an element's atoms differ by 0.05 e or more.", "A Bader charge is not an oxidation state: in a salt it's usually smaller, and in an alloy it also counts how the atoms share the space.", "Our own script averages the atoms' charges, and gives any maximum of the density on a bond between two like atoms of a non-metal or metalloid to those atoms.", "The values leave out spin–orbit coupling.", "The remaining notes are on the crystal's structure and ground state.", "r²SCAN puts Cu's and Ag's filled d levels too high, so such a compound's gap is typically 0.6 to 1.1 eV too narrow, and can close."], "values": {"mean_charges_e": {"Cu": 0.28, "Mg": 1.69, "Ac": 1.99, "Se": -1.32}, "charges_of_unlike_sites_e": {"Se1": -1.37, "Se2": -1.51, "Se3": -1.08}, "mean_basin_volumes_Å3": {"Cu": 13.3, "Mg": 6.2, "Ac": 25.0, "Se": 33.5}}, "structure": {"cell": {"a": 8.222, "b": 4.1, "c": 8.857, "beta": 103.87}, "sites": [["Cu", "2e", 0.0731, 0.25, 0.0768], ["Mg", "2e", 0.6608, 0.25, 0.6508], ["Ac", "2e", 0.1903, 0.25, 0.7433], ["Se", "2e", 0.1067, 0.25, 0.3626], ["Se", "2e", 0.5611, 0.25, 0.3409], ["Se", "2e", 0.7657, 0.25, 0.971]], "relaxed_in": "r²SCAN", "starting_structure": "a calculated one from the Alexandria database"}, "ground_state": {"method": "r²SCAN", "program": "our DFT code", "energy_above_hull_meV_per_atom": 16, "magnetic_order": "none"}, "run_times": {"this_property": ["Our DFT code, r²SCAN single point with Bader charges (12 atoms, 144 k-points): 84 s on 4 vCPUs (Intel Xeon)."]}}